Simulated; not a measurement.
{"formula": "V2CrRu", "space_group": "Fm-3m", "property": "Mössbauer parameters", "of": {"nucleus": "99Ru"}, "method": {"name": "r²SCAN", "program": "dft", "known_error": "In our tests its isomer shifts missed 11 measured ones by 0.06 mm/s on average, of a range of 1.9."}, "notes": ["The parameters are for atoms at rest. Velocities are for the γ ray of 89.4 keV.", "The hyperfine field rests on the calculated magnetic order, leaves out its orbital and dipolar parts, which can be as large, and isn't given as a value. In our tests on two oxides, with parallel spins, it was 0.9 and 2.9 times the measured one.", "The isomer shift is against Ru metal, from the density at the nucleus by a straight line that is fitted to the measured shifts of 11 sites. Four of those are complex ions, which we calculated in salts of our own choice.", "The remaining notes are on the crystal's structure and ground state.", "r²SCAN puts the magnetic metals Cr, Fe and Co too low in energy beside many of their compounds, so one that has been made can seem unstable, most of all where that element is among its competing phases.", "r²SCAN can give a metal moments that are too large, or that the real one lacks, and can choose the wrong order."], "values": {"sites": {"Ru": {"isomer_shift_mm_per_s": 0.25, "quadrupole_coupling_mm_per_s": 0, "contact_hyperfine_field_T": null}}}, "structure": {"cell": {"a": 5.941}, "sites": [["V", "8c", 0.25, 0.25, 0.25], ["Cr", "4a", 0, 0, 0], ["Ru", "4b", 0.5, 0.5, 0.5]], "relaxed_in": "r²SCAN", "starting_structure": "a calculated one from the Open Quantum Materials Database"}, "ground_state": {"method": "r²SCAN", "program": "dft", "energy_above_hull_meV_per_atom": 26, "magnetic_order": "ferrimagnetic"}, "notes_on_the_results": {"notes": ["At Ru the calculation gives a contact hyperfine field of size 6.0 T.", "By Löwdin's projections, Ru's d orbitals hold 7.32 electrons. These counts move charge from anions to cations, so they compare only between sites with like neighbours, and to about 0.03 electron.", "The remaining notes are on the crystal's structure and ground state.", "Another structure of this formula, one from OQMD in space group P4/mmm, lies 7 meV per atom below the crystal."]}, "run_times": {"this_property": ["r²SCAN single point with electric field gradients (4 atoms, 27×27×27 k-mesh, spin-polarised): 35 s on 16 vCPUs (AMD EPYC).", "r²SCAN single point with electric field gradients (4 atoms, 20×20×20 k-mesh, spin-polarised): 53 s on 4 vCPUs (AMD EPYC).", "r²SCAN single point (4 atoms, 16×16×16 k-mesh, spin-polarised): 35 s on 4 vCPUs (AMD EPYC).", "Together these used 15 vCPU-minutes."]}}